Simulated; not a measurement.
{"formula": "Li3(SO3)(OH)", "space_group": "P2_1/m", "property": "spin–orbit splittings at the band edges", "method": {"name": "r²SCAN with spin–orbit coupling", "program": "dft", "known_error": "In our tests on 11 semiconductors with no atom heavier than tellurium, r²SCAN's split-off energies were typically 5% under the measured ones (in Carrier and Wei, arXiv:cond-mat/0403409), while its gaps are usually too narrow, and its spin splittings have had only one test against measurement (Sakano et al., arXiv:1205.3005)."}, "notes": ["The bands, and so the gap, were made self-consistent with spin–orbit coupling, with no atom moved.", "The crystal has an inversion, which with time reversal keeps every level twofold, so no band's spins are split.", "Coordinates of k are in the reciprocal axes of the conventional cell.", "The remaining notes are on the crystal's structure and ground state.", "The gap in r²SCAN+rVV10 is typically 20 to 30% too narrow, by our tests."], "values": {"r²SCAN_gap_without_the_coupling_eV": 5.54, "r²SCAN_gap_with_the_coupling_eV": 5.54, "valence_top_at": "zone-boundary point k = (0, 0, 0.5)", "conduction_bottom_at": "near k = (0.35, 0, −0.1)", "valence_spin_splitting_meV": 0, "valence_spin_splitting_coefficient_α_eV_Å": 0, "conduction_spin_splitting_meV": 0, "conduction_spin_splitting_coefficient_α_eV_Å": 0}, "structure": {"cell": {"a": 5.082, "b": 6.122, "c": 6.298, "beta": 112.61}, "sites": [["Li", "2e", 0.0502, 0.25, 0.2345], ["Li", "4f", 0.38, 0.5093, 0.661], ["H", "2e", 0.5291, 0.25, 0.0242], ["S", "2e", 0.9553, 0.25, 0.7904], ["O", "2e", 0.1862, 0.25, 0.6907], ["O", "2e", 0.6645, 0.25, 0.1809], ["O", "4f", 0.2315, 0.5509, 0.3202]], "relaxed_in": "r²SCAN+rVV10", "starting_structure": "a calculated one from the Open Quantum Materials Database"}, "ground_state": {"method": "r²SCAN+rVV10", "program": "dft", "energy_above_hull_meV_per_atom": 41, "magnetic_order": "none"}, "notes_on_the_results": {"notes": ["Without the coupling, neither edge is a threefold level that lies clear of the other bands, so no split-off energy is given."]}, "run_times": {"this_property": ["r²SCAN single point (18 atoms, 48 k-points): 9 s on 4 vCPUs (Intel Xeon).", "r²SCAN single point (18 atoms, 220 k-points): 10 s on 16 vCPUs (Intel Xeon).", "r²SCAN single point with band energies (18 atoms, 48 k-points, bands at 125 k-points): 10 s on 16 vCPUs (Intel Xeon).", "r²SCAN single point with band energies, 2 runs (18 atoms, 48 k-points): 10 s (bands at 20 k-points) and 11 s (bands at 32 k-points) on 4 vCPUs (Intel Xeon).", "r²SCAN+SOC single point with band energies (18 atoms, 48 k-points, with a search for the band edges over many further k-points): 16 s on 16 vCPUs (Intel Xeon).", "Together these used 12 vCPU-minutes."]}}